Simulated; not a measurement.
{"molecule": "Pt(CO)3(PH3)", "what": "The cross section and rate for the ionisation of tricarbonyl(phosphine)platinum by electrons, with its polarisability, in the gas", "formula": "C3H3O3PPt", "ligands": {"CO": "carbonyl", "PH3": "phosphine"}, "about": "Each species is calculated as one molecule in vacuum, in its lowest form found. Molecules are chosen to fill series, and some have never been made.", "series": ["The ions of M(CO)3(PH3), in the gas", "The ions of Pt(CO)3L (L neutral), in the gas"], "method": {"structure": "The lowest form found of the neutral, a singlet, from starts that the learned potential OrbMol-v2 proposed. It was relaxed in ωB97X-D3(BJ), in PySCF.", "cross_section": "The binary-encounter-Bethe (BEB) model of Kim and Rudd (Phys. Rev. A 50, 3954), a formula with no fitted constant, on the binding and kinetic energies of Hartree–Fock orbitals from PySCF 2.15.1. Those are in def2-TZVP. The level with the largest share (98%) of the orbital that ωB97X-D3(BJ)'s ion lacks is moved to ωB97M-V's vertical ionisation energy, as is any that lies above that, and the others keep Hartree–Fock's energies, which are often too deep. The rates depend strongly on those levels, so they're rougher than the peak. It's the total over all the ions that a collision gives, but leaves out excitation followed by autoionisation. Orbitals of like energies are listed together. Atoms beyond Ne have that basis uncontracted, and SBKJC core potentials, after Huo and Kim (Chem. Phys. Lett. 319, 576). Ionisation from those cores is left out.", "on_G₀W₀'s_levels": "The same sum, on ωB97X-D3(BJ)'s orbitals in that basis, with their binding energies from PySCF's G₀W₀ (density-fitted, by analytic continuation), and with no level moved. Each estimates a band of the photoelectron spectrum, without spin–orbit coupling, though beyond about 20 eV a real band often breaks up into satellites. Levels that DFT puts deeper than 40 eV only keep DFT's energies, and are marked so. A level's make-up is Löwdin's, in the free atoms' orbitals.", "dipole_and_polarisability": "ωB97M-V without its VV10 term, in PySCF, with all electrons in x2c-TZVPPall and diffuse functions. The polarisability is the electronic part alone, from the dipole in small static fields."}, "checks_against_measurements": ["On 1 measured peak cross section of a transition metal's compound, BEB on Hartree–Fock's levels is off by 0.30 Å² (2.0%), but that is too few to judge. BEB on G₀W₀'s levels is off by 9.7%.", "The rates, and the cross sections away from the peak, aren't checked.", "On 23 measured first photoelectron bands of transition metals' compounds (mostly closed shells), G₀W₀ is off by a mean of 0.25 eV (2.6%) and at most 0.7 eV, which passes the limit of 5% that was set beforehand. Their deeper levels aren't checked.", "On 16 measured polarisabilities (of hydrides, halides, three metallocenes and OsO4), ωB97M-V is off by a mean of 0.31 Å³ (3.6%), which passes the limit of 6% that was set beforehand, as do its trends. It had no case like this one, so this counts as unchecked."], "vertical_ionisation_energy_eV": {"ωB97M-V": 8.42, "PBE0-D3(BJ)": 8.47, "r²SCAN-D4": 8.49, "B2GP-PLYP-D3(BJ)": 8.58, "CCSD(T)": 8.45}, "Hartree–Fock_orbitals_[binding_eV,kinetic_eV,electrons]": [[8.9, 41.3, 2, "moved to the ionisation energy"], [9.7, 51.8, 4], [12.4, 59.1, 4], [14.7, 33.4, 2], [15.5, 18.6, 4], [17.4, 52.3, 12], [18.3, 52.4, 4], [19.1, 49.9, 2], [21.9, 68.6, 4], [22.3, 60.9, 2], [24.5, 10.7, 2], [41.0, 77.8, 6], [71.5, 63.8, 6], [121.5, 49.0, 2], [309.9, 436.2, 6], [561.9, 794.4, 6]], "BEB_cross_section_Å²": {"10 eV": 0.331, "12 eV": 1.1, "15 eV": 2.41, "20 eV": 5.41, "30 eV": 11.0, "50 eV": 15.9, "70 eV": 17.3, "100 eV": 17.3, "200 eV": 14.4, "500 eV": 8.78, "1000 eV": 5.41}, "its_peak": {"eV": 84, "Å²": 17.5}, "BEB_rate_coefficient_for_Maxwellian_electrons_m³_per_s": {"kT = 2 eV": {"value": 5.4e-16, "with_the_methods'_highest_and_lowest_ionisation_energies": [5.1e-16, 5.4e-16]}, "kT = 3 eV": {"value": 3.7e-15, "with_the_methods'_highest_and_lowest_ionisation_energies": [3.5e-15, 3.7e-15]}, "kT = 5 eV": {"value": 2.2e-14, "with_the_methods'_highest_and_lowest_ionisation_energies": [2.1e-14, 2.2e-14]}, "kT = 10 eV": {"value": 1.1e-13, "with_the_methods'_highest_and_lowest_ionisation_energies": [1.1e-13, 1.1e-13]}}, "on_G₀W₀'s_levels": {"G₀W₀_levels_[binding_eV,kinetic_eV,electrons,make-up]": [[8.3, 43.3, 2, "35% Pt 5d, 26% P 3p"], [8.7, 52.3, 4, "48% Pt 5d"], [10.7, 59.7, 4, "81% Pt 5d"], [13.2, 33.3, 2, "43% P 3p, 40% Pt 5d"], [14.5, 19.0, 4, "45% P 3p, 45% H 1s"], [15.8, 53.6, 16, "55% O 2p, 28% C 2p"], [16.6, 56.1, 2, "46% O 2p"], [18.9, 67.2, 4, "44% O 2p, 24% C 2s"], [19.1, 55.6, 2, "30% C 2s, 27% O 2p"], [21.8, 10.6, 2, "57% P 3s, 35% H 1s"], [34.8, 79.0, 6, "57% O 2s"], [64.2, 64.4, 6, "98% Pt 5p", "DFT's"], [110.0, 50.3, 2, "96% Pt 5s", "DFT's"], [283.3, 435.4, 6, "99% C 1s", "DFT's"], [525.2, 793.7, 6, "100% O 1s", "DFT's"]], "BEB_cross_section_Å²": {"10 eV": 0.638, "12 eV": 1.7, "15 eV": 3.44, "20 eV": 7.58, "30 eV": 14.0, "50 eV": 19.3, "70 eV": 20.6, "100 eV": 20.4, "200 eV": 16.7, "500 eV": 10.0, "1000 eV": 6.16}, "its_peak": {"eV": 78, "Å²": 20.7}, "BEB_rate_coefficient_for_Maxwellian_electrons_m³_per_s": {"kT = 2 eV": 8.4e-16, "kT = 3 eV": 5.4e-15, "kT = 5 eV": 3e-14, "kT = 10 eV": 1.5e-13}, "agreement": "Its first level, at 8.29 eV, is 2% below ωB97M-V's vertical ionisation energy without its spin–orbit shift. Its peak is 18% above that on Hartree–Fock's levels, and its rate at kT = 3 eV is 47% above theirs."}, "in_ωB97M-V": {"dipole_moment_D": 2.84, "mean_polarisability_Å³": 16.6}, "atoms_in_ωB97X-D3(BJ)_Å": "Pt 0.000 0.000 0.000; C -1.156 -1.583 -0.090; O -1.820 -2.504 -0.140; C -0.084 1.097 -1.625; O -0.125 1.732 -2.567; C -0.291 1.048 1.633; O -0.457 1.653 2.581; P 2.190 -0.805 0.119; H 3.121 -0.461 -0.879; H 2.997 -0.491 1.228; H 2.431 -2.191 0.113", "run_times": ["ωB97X-D3(BJ) relaxations of a neutral species, with its vibrations, and its single points in four functionals and with spin–orbit coupling, and its ions at that structure, its Hartree–Fock orbitals and its dipole in small fields, in PySCF (11 atoms): 1,332 s on 8 vCPUs (Intel Xeon).", "ωB97X-D3(BJ) single points of a neutral and its cation, with the neutral's Hartree–Fock orbitals and G0W0 levels, in PySCF (11 atoms): 136 s on 8 vCPUs (AMD EPYC)."]}